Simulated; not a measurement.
{"formula": "BiBrCl4", "space_group": "C2/c", "property": "effective masses", "method": {"name": "r²SCAN+rVV10 without spin–orbit coupling or phonons, as the bare bands' conductivity masses, averaged over each edge's carriers at 300 K", "program": "The DFT code and BoltzTraP2 26.3.1"}, "notes": ["A carrier's mass is the harmonic mean over directions.", "The distance to the next band is the least at one k-point, among the states within 0.1 eV of the edge.", "Spin–orbit coupling on its heavy atoms can change the masses markedly.", "Values are capped at 50 mₑ. A heavier mass is only rough, and the interpolation's noise can make it far too light.", "Coordinates of k are in the reciprocal axes of the conventional cell.", "The remaining notes are on the crystal's structure and ground state.", "The gap of a halide in r²SCAN+rVV10 is typically 25 to 35% too narrow, by our tests.", "With spin–orbit coupling a gap in r²SCAN+rVV10 is usually too narrow, so it needn't be nearer the real one than the gap without."], "caution": "Some of these results are doubtful; see the notes after them.", "values": {"electron_mass_mₑ": 1.8, "electron_masses_by_direction_mₑ": {"along [101]": 0.61, "at 6° from [10−1]": 47, "along b": "over 50"}, "electron_mass_within_layers_mₑ": 1.2, "electron_density_of_states_mass_mₑ": 7.9, "effective_density_of_conduction_states_at_300_K_per_cm3": 5.6e+20, "conduction_bottom_at": "near k = (0.39, 0.03, 0.11)", "distance_to_the_next_conduction_band_eV": 0.0, "hole_mass_mₑ": 6.5, "hole_masses_by_direction_mₑ": {"at 2° from c": 3.4, "along b": 11, "at 2° from the normal to the bc plane": 12}, "hole_mass_within_layers_mₑ": 5.3, "hole_density_of_states_mass_mₑ": 8.1, "effective_density_of_valence_states_at_300_K_per_cm3": 5.7e+20, "valence_top_at": "near k = (0.54, 0, 0.01)", "distance_to_the_next_valence_band_eV": 0.12}, "structure": {"cell": {"a": 5.958, "b": 19.377, "c": 6.662, "beta": 92.75}, "sites": [["Bi", "4e", 0, 0.0615, 0.25], ["Br", "4e", 0, 0.6639, 0.25], ["Cl", "8f", 0.2564, 0.036, 0.5958], ["Cl", "8f", 0.1887, 0.1616, 0.0045]], "relaxed_in": "r²SCAN+rVV10", "starting_structure": "a calculated one from the Alexandria database"}, "ground_state": {"method": "r²SCAN+rVV10", "program": "dft", "energy_above_hull_meV_per_atom": 56, "magnetic_order": "none"}, "notes_on_the_results": {"notes": ["Electrons, whose edge lies at a point near k = (0.39, 0.03, 0.11): 0.61 mₑ along [101], 46.9 at 6° from [10−1] and 67 along b, with a harmonic mean of 1.79. Within the layers the mass runs from 0.61 mₑ along [101] to 46.9 at 6° from [10−1], with a harmonic mean of 1.21. Their density-of-states mass, with all bands and valleys, is 7.88 mₑ. At the edge's own wavevector, the next band lies 0.03 eV higher. Among the states within 0.1 eV of the edge, that vertical distance falls to zero.", "HSE06 puts the conduction bottom near k = (0.5, 0, 0), so the electrons' masses may differ from these.", "The remaining notes are on the crystal's structure and ground state.", "The crystal's relaxation moved far from the starting structure."], "on_the_method": {"known_error": "We have no test on bands as narrow as its holes', whose masses depend strongly on the functional, and whose real carriers often hop as small polarons."}}, "run_times": {"this_property": ["r²SCAN+rVV10 single point with band energies, 5 runs (12 atoms, 36 k-points): from 9 s (bands at 64 k-points) to 30 s (bands at 320 k-points) on 16 vCPUs (Intel Xeon), summing to 87 s.", "r²SCAN+rVV10 single point with band energies (12 atoms, 36 k-points, bands at 2 k-points): 16 s on 4 vCPUs (Intel Xeon).", "BoltzTraP2, band interpolation and Boltzmann transport (12 atoms, 7 bands, 578 irreducible k-points): 6 s on 4 vCPUs (Intel Xeon).", "Together these used 25 vCPU-minutes."]}}